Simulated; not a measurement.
{"formula": "CsScInCl6", "space_group": "P312", "property": "refractive index and optical absorption", "method": {"name": "r²SCAN+rVV10 by independent particles, moved to HSE06's gap, without excitons, local fields, phonons or spin–orbit coupling", "program": "dft", "known_error": "We have no test on magnets, and in our tests on 54 other crystals with direct gaps over 1.2 eV, it missed the refractive index measured below the gap by 3% on average."}, "notes": ["Spin–orbit coupling, which is left out, may change the gap and this spectrum.", "The onsets share the error of HSE06's gap. We have no test on such magnets, and in our tests on 44 magnetic insulators of 3d metals HSE06 missed the measured gap by 0.7 eV on average.", "The remaining notes are on the crystal's structure and ground state.", "r²SCAN+rVV10 can choose the wrong magnetic order, or give one to a crystal that really has none."], "caution": "Some of these results are doubtful; see the notes after them.", "values": {"refractive_index_at_long_wavelengths": 1.89, "electronic_permittivity": 3.56, "refractive_index_at_589_nm": 2.4, "refractive_index_at_589_nm_by_polarisation": {"across c": 2.66, "along c": 1.78}, "birefringence_at_long_wavelengths": 0.242, "birefringence_at_589_nm": 0.958, "abbe_number": null, "onset_of_direct_absorption_at_1_per_μm_eV": 1.09, "onset_above_band_gap_eV": 0.14, "onset_of_direct_absorption_at_10_per_μm_eV": 1.09, "direct_absorption_at_589_nm_per_μm": 0, "efficiency_of_an_ideal_solar_cell_0.5_μm_thick_by_direct_absorption_percent": 5.6}, "structure": {"cell": {"a": 6.856, "c": 7.493}, "sites": [["Cs", "1a", 0, 0, 0], ["Sc", "1d", "1/3", "2/3", 0.5], ["In", "1f", "2/3", "1/3", 0.5], ["Cl", "6l", 0.0243, 0.384, 0.3059]], "relaxed_in": "r²SCAN+rVV10", "starting_structure": "a calculated one from the Alexandria database"}, "ground_state": {"method": "r²SCAN+rVV10", "program": "dft", "energy_above_hull_meV_per_atom": 118, "magnetic_order": "antiferromagnetic"}, "notes_on_the_results": {"notes": ["Every transition is moved up by 0.55 eV, which makes the least direct gap 1.09 eV, as in HSE06. The band gap in HSE06 is 0.96 eV, and without phonons nothing is absorbed between the two.", "The transition across r²SCAN+rVV10's least direct gap is weak: its Kane energy 2|p|²/m is 0.06 eV, as a mean over polarisations (0.08 across c and 0.01 along c). No transition at that point up to 3.0 eV higher has a mean Kane energy of 1 eV. But absorption is strong just above that gap, so the transition across the least direct gap doesn't describe the edge.", "Up to 8 eV, the mean ε₂, smoothed by 0.1 eV, has peaks of 4.3 at 2.3 eV, 2.7 at 4.7 eV, 3.8 at 6.1 eV and 2.2 at 7.3 eV.", "The mean index doesn't rise from 656 nm to 486, where it is 2.04 and 1.33, so it has no Abbe number.", "Sunlight (AM1.5G) offers 50.7 mA/cm² above the band gap of 0.96 eV, of which a film 500 nm thick on a mirror, with no reflection at its front, absorbs 9.8 by direct transitions. With only the radiative loss of a perfect absorber with that gap, a film's efficiency would be 5.6%. That is as uncertain as the absorption near the edge.", "The shift exceeds the gap that it corrects, so the strength of the absorption near the edge is uncertain. Where that absorption is strong, the index is uncertain too, even at long wavelengths. In a magnet one shift for all transitions is crude, and those within an ion's own shell, which colour many such crystals, are missing.", "The order of its spins splits polarisations that the given structure makes alike, so the spread of the onsets is unsure, and the birefringence may owe something to that order.", "The remaining notes are on the crystal's structure and ground state.", "In r²SCAN+rVV10, a gap as narrow as this crystal's is often half the real one, or less."]}, "run_times": {"this_property": ["HSE06 single point with band energies (18 atoms, 12 k-points, bands at 5 k-points, spin-polarised): 2.1 min on 16 vCPUs (Intel Xeon).", "r²SCAN+rVV10 single point with independent-particle optics (18 atoms, 96 k-points, 190 bands, k·p interpolation between the k-points, spin-polarised): 4.0 min on 16 vCPUs (Intel Xeon).", "r²SCAN+rVV10 single point with independent-particle optics (18 atoms, 96 k-points, 1 k-point for the optics, 40 empty bands, spin-polarised): 1.7 min on 16 vCPUs (Intel Xeon).", "Together these used 2.1 vCPU-hours."]}}